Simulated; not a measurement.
{"formula": "CaTiNbIr2", "space_group": "I-4m2", "property": "plasma frequency and Fermi velocity", "method": {"name": "r²SCAN", "program": "The DFT code and BoltzTraP2 26.3.1", "known_error": "In our tests on 28 metals, its plasma frequencies missed the measured ones by 13% in the median and were mostly too high, most of all in the magnets Fe and FeSn, at 1.7 and 2.6 times the measured."}, "notes": ["BoltzTraP2 interpolated the bands from 180 irreducible k-points. The sums over the Fermi surface are at 300 K, without spin–orbit coupling. The plasma frequency is Drude's, unscreened. All electrons are taken to have one mean free path λ, which isn't calculated. Correlations that make electrons heavier are left out."], "values": {"plasma_frequency_eV": 3.36, "rms_fermi_velocity_1e5_m_per_s": 3.93, "resistivity_times_mean_free_path_1e-16_ohm_m2": 18.0, "lowest_plasma_frequency_eV": 3.29, "highest_plasma_frequency_eV": 3.51, "resistivity_times_mean_free_path_along_best_axis_1e-16_ohm_m2": 15.6, "resistivity_times_mean_free_path_along_worst_axis_1e-16_ohm_m2": 19.5}, "structure": {"cell": {"a": 4.36, "c": 10.533}, "sites": [["Ca", "2a", 0, 0, 0], ["Ti", "2c", 0, 0.5, 0.25], ["Nb", "2d", 0, 0.5, 0.75], ["Ir", "4e", 0, 0, 0.3781]], "relaxed_in": "r²SCAN", "starting_structure": "a calculated one from the Open Quantum Materials Database"}, "ground_state": {"method": "r²SCAN", "program": "dft", "energy_above_hull_meV_per_atom": 0, "magnetic_order": "none"}, "notes_on_the_results": {"notes": ["The plasma frequency is 3.29 eV in the ab plane and 3.51 along c, with a root mean square of 3.36. On their own k-mesh, these sums have 0.56 states per eV and atom at the Fermi level.", "The resistivity times λ is 19.5 × 10⁻¹⁶ Ω m² in the ab plane and 15.6 along c, with a harmonic mean of 18.0."]}, "run_times": {"this_property": ["r²SCAN single point with band energies, 3 runs (5 atoms, 512 k-points): from 15 s (bands at 89 k-points) to 36 s (bands at 320 k-points) on 4 vCPUs (AMD EPYC), summing to 75 s.", "BoltzTraP2, band interpolation and Boltzmann transport, 2 runs (5 atoms, 3 bands): 3 s (89 irreducible k-points) and 3 s (180 irreducible k-points) on 4 vCPUs (Intel Xeon).", "Together these used 5.4 vCPU-minutes."]}}